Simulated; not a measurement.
{"film": "amorphous InGaZnO₄ (cooled at 270 K/ps)", "defect": "one added H", "method": "Plane-wave PAW DFT in VASP 6.6.1, with the potentials In_d, Ga_d_GW, Zn, O and H, at 450 eV, in a periodic amorphous cell of about 72 metal atoms, made self-consistent at the one k-point (¼, ¼, ¼). Each run begins with a rough one in PBEsol, which in a charged cell gives a BRMIX warning, as it starts from neutral atoms. Every run is a single point at a structure that r²SCAN relaxed in our DFT code, in a cell that a learned potential had quenched. A defect's structure is a minimum from a search about one site. It needn't be the lowest there, nor its charge the stable one. The cell has one defect for about 100 O, and a uniform background cancels any charge. Its O are matched to the perfect film's by the least movement, which also names any vacant site, and a distance from the defect is from the nearest of that site and its H. The O K edge is the absorption of X-rays by one O's 1s electron, in the dipole approximation, as the mean of three polarisations. The cell is made self-consistent, without spin, with a whole 1s electron or half of one taken from that O and from the cell, in the meta-GGA r²SCAN or LAK. With that density held, the empty levels are found at four special k-points. A line's energy is its level, plus the cost in total energy of the whole hole in the same functional, plus one constant for each method, which puts crystalline ZnO's highest peak at 537.6 eV, the median of seven published spectra, which span 1.1 eV. Lines are Gaussians, 1 eV wide at half height, and there are no vibrations or excitations of a second electron. Everything is for 528 to 548 eV. The edge is where the cross-section first reaches 0.25 Mb, the mean energy is weighted by it, and a peak is a maximum that stands out by 3% of the highest. An initial-state shift is the depth of r²SCAN's 1s level with no hole, less the mean in the perfect cell. For that, the levels of the half of the atoms that lie furthest from the defect are aligned with the perfect cell's. The O is the hydroxyl's, or at a vacancy the one within 4 Å whose level the vacancy changes most, up or down. It's compared with the O at the same site of the perfect film. A film's spectrum would be the mean over all its O. The initial-state shifts aren't corrected for the charged defect's periodic images or background. In, Ga and Zn count as bonded to O within 2.65, 2.35 and 2.5 Å, and to H within 2.45, 2.2 and 2.25, and H to O within 1.3.", "film's_making": "The film is modelled by 8 cubic, periodic and stoichiometric cells of 168 atoms, with no surface and no hydrogen of their own. A learned potential cooled each from a melt, at 270 K/ps from 1,900 to 700 K, at no pressure. r²SCAN relaxed the cells to zero pressure, though a cube keeps a shear stress of about 1 GPa, and aged them: it put a vacancy (neutral, and +2) or a proton at each O, or a hydride beside each metal atom, relaxed, undid that and relaxed again, and kept any form that was over 0.04 eV lower with no O–O or metal–metal bond. A wider search can still find lower ones. A sputtered or ALD film isn't made so, and its structure may differ.", "known_errors": "At three sites in r²SCAN with a whole hole, a 3×3×3 mesh in place of the four k-points changed the cross-section by 1% on average, and moved the edge and peaks by at most 0.1 eV, though a faint peak can come or go. No larger cell was tried, and no second code has repeated a spectrum.", "lab_check": "Six measured peaks of crystalline β-Ga₂O₃, In₂O₃ and Mg(OH)₂ were compared with our nearest ones. On the scale that we had fixed beforehand, from the highest peaks of ZnO and MgO, r²SCAN's with a whole hole were 1.0 eV off on average, or 30% of the peaks' spacing, which misses our bar of 15%. That matched different peaks of MgO, so after seeing the spectra we set the scale here on ZnO alone. On it the miss is 0.5 eV (15%) with a whole hole in either functional, which is no fresh test. Half a hole does as well on the oxides, but gives no separate first peak in the hydroxide. The heights weren't checked, and we found no measured spectrum of a film like these or of a defect.", "series": "O K edges: added H atoms in amorphous InGaZnO₄ (cooled at 270 K/ps)", "cell": {"name": "cell 2, site 146", "atoms_with_no_defect": "In24 Ga24 Zn24 O96", "side_Å": 13.05, "film's_density_g/cm³": 5.75}, "charge": "+1", "hydrogen_is": "a hydroxyl", "atoms_within_4_Å_of_the_defect_or_described_below,_by_their_numbers_in_this_cell,_xyz_in_Å": "H 168: 0.00 0.00 0.00; O 88: 0.27 0.33 0.93; O 145: -0.07 -0.11 -1.52; In 4: 2.29 0.77 0.09; In 21: -1.24 1.77 1.53; O 125: -2.14 -1.64 -0.52; Zn 63: -0.06 -0.90 2.60; Zn 69: -0.44 -2.73 0.06; Ga 32: -1.66 -0.86 -2.13; O 163: 2.48 -1.16 -0.78; Zn 64: -0.55 1.57 -2.53; In 5: 1.61 -0.56 -2.73; O 92: 0.05 -2.62 1.88; O 146: -1.95 -0.02 2.58; Zn 59: -3.02 -0.85 1.11; O 131: 1.83 2.77 0.42; O 80: 2.32 1.59 -1.92; O 129: 0.32 -3.04 -1.68; O 160: -3.26 1.14 0.59; O 97: -2.41 0.86 -2.43; O 105: -0.91 3.62 0.76", "O": "atom 88", "is": "a hydroxyl's O", "neighbours_(and_how_many_O_each_metal_has)": "Zn at 2.09 Å (4 O), In at 2.18 Å (5 O), In at 2.23 Å (5 O); H at 1.027 Å", "from_the_defect_Å": 1.03, "in_the_perfect_film": "Zn at 1.94 Å (4 O), In at 2.05 Å (5 O), In at 2.06 Å (5 O)", "moved_from_there_Å": 0.29, "initial-state_shift_in_r²SCAN_eV": 0.95, "of_which_the_change_from_the_perfect_film_eV": 1.62, "absorption_in_the_perfect_film": {"cross-section_in_Mb_at_every_0.5_eV_from_528_eV": {"r²SCAN, whole hole": "0.00 0.00 0.00 0.00 0.03 0.09 0.21 0.44 0.62 0.65 0.71 0.68 0.56 0.54 0.62 0.73 0.81 0.83 0.80 0.76 0.66 0.60 0.58 0.53 0.46 0.41 0.39 0.38 0.39 0.38 0.39 0.41 0.43 0.47 0.48 0.45 0.41 0.42 0.45 0.43 0.39", "r²SCAN, half a hole": "0.00 0.00 0.00 0.02 0.06 0.13 0.27 0.42 0.52 0.70 0.84 0.74 0.60 0.56 0.62 0.78 0.92 0.95 0.93 0.88 0.82 0.79 0.75 0.67 0.60 0.55 0.50 0.49 0.45 0.43 0.45 0.48 0.54 0.56 0.53 0.49 0.50 0.52 0.50 0.45 0.42", "LAK, whole hole": "0.00 0.00 0.00 0.01 0.04 0.11 0.26 0.50 0.61 0.64 0.71 0.66 0.55 0.54 0.62 0.72 0.80 0.79 0.74 0.70 0.63 0.59 0.56 0.50 0.44 0.40 0.38 0.38 0.39 0.38 0.39 0.40 0.42 0.46 0.47 0.44 0.41 0.42 0.43 0.40 0.36"}, "peaks_in_eV_(and_Mb)": {"r²SCAN, whole hole": "533.1 (0.72), 536.3 (0.83), 544.9 (0.48), 547.0 (0.45)", "r²SCAN, half a hole": "533.0 (0.84), 536.4 (0.95), 544.4 (0.56), 546.5 (0.52)", "LAK, whole hole": "533.0 (0.71), 536.1 (0.80), 544.9 (0.48), 546.8 (0.43)"}, "edge_eV": {"r²SCAN, whole hole": 531.09, "r²SCAN, half a hole": 530.95, "LAK, whole hole": 530.98}, "mean_energy_eV": {"r²SCAN, whole hole": 538.65, "r²SCAN, half a hole": 538.79, "LAK, whole hole": 538.58}}, "absorption_with_the_defect": {"cross-section_in_Mb_at_every_0.5_eV_from_528_eV": {"r²SCAN, whole hole": "0.00 0.00 0.00 0.00 0.00 0.00 0.00 0.01 0.03 0.10 0.30 0.60 0.69 0.66 0.69 0.63 0.60 0.68 0.84 0.94 0.95 0.96 0.97 0.97 0.99 1.03 0.97 0.81 0.60 0.46 0.39 0.37 0.37 0.37 0.40 0.42 0.43 0.42 0.36 0.32 0.32", "r²SCAN, half a hole": "0.00 0.00 0.00 0.00 0.00 0.00 0.00 0.02 0.06 0.15 0.33 0.52 0.63 0.76 0.72 0.60 0.59 0.66 0.77 0.87 0.89 0.88 0.84 0.79 0.80 0.89 1.08 1.21 1.20 1.01 0.73 0.57 0.50 0.51 0.55 0.56 0.57 0.50 0.40 0.39 0.40", "LAK, whole hole": "0.00 0.00 0.00 0.00 0.00 0.00 0.00 0.01 0.03 0.10 0.31 0.61 0.67 0.65 0.69 0.64 0.60 0.69 0.83 0.91 0.92 0.93 0.94 0.95 0.97 1.02 0.96 0.79 0.58 0.45 0.39 0.36 0.37 0.37 0.39 0.41 0.42 0.42 0.37 0.32 0.32"}, "peaks_in_eV_(and_Mb)": {"r²SCAN, whole hole": "533.9 (0.69), 540.5 (1.03), 546.1 (0.43)", "r²SCAN, half a hole": "534.6 (0.77), 537.8 (0.89), 541.7 (1.22), 545.9 (0.57)", "LAK, whole hole": "533.8 (0.68), 535.0 (0.69), 540.5 (1.02), 546.2 (0.42)"}, "edge_eV": {"r²SCAN, whole hole": 532.9, "r²SCAN, half a hole": 532.8, "LAK, whole hole": 532.89}, "mean_energy_eV": {"r²SCAN, whole hole": 539.54, "r²SCAN, half a hole": 540.07, "LAK, whole hole": 539.53}}, "change_from_the_perfect_film_eV": {"edge": {"r²SCAN, whole hole": 1.81, "r²SCAN, half a hole": 1.86, "LAK, whole hole": 1.92}, "mean energy": {"r²SCAN, whole hole": 0.88, "r²SCAN, half a hole": 1.28, "LAK, whole hole": 0.95}}, "run_times": ["r²SCAN ground state, with core levels and field gradients, in VASP, 2 runs (168 to 169 atoms): 661 to 799 s each on 16 vCPUs (AMD EPYC).", "r²SCAN single point with a core hole, and its absorption at that density, in VASP, 2 runs (168 to 169 atoms): 2,164 to 2,283 s each on 16 vCPUs (AMD EPYC, Intel Xeon).", "r²SCAN single point with half a core hole, and its absorption at that density, in VASP, 2 runs (168 to 169 atoms): 2,135 to 5,543 s each on 16 vCPUs (AMD EPYC, Intel Xeon).", "LAK single point with a core hole, and its absorption at that density, in VASP, 2 runs (168 to 169 atoms): 2,436 to 2,548 s each on 16 vCPUs (AMD EPYC, Intel Xeon).", "LAK ground state, with core levels and field gradients, in VASP, 2 runs (168 to 169 atoms): 852 to 962 s each on 16 vCPUs (AMD EPYC, Intel Xeon)."]}